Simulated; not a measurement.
{"formula": "MgV5O10", "space_group": "P1", "property": "magnetocrystalline anisotropy and orbital moments", "method": {"name": "r²SCAN with spin–orbit coupling, by second variation with a local stand-in for r²SCAN's exchange–correlation kernel in the spins' response", "program": "dft", "known_error": "Our tests hardly cover such a crystal, and so don't give its error."}, "notes": ["Orbital moments are means over a site's atoms, within atomic spheres, in second variation, and positive where parallel to the atom's spin.", "The finest k-mesh has 800 points, with 103 empty bands and a smearing of 0.05 eV.", "The anisotropy is for 0 K, and includes the dipolar energy. We haven't tested the orbital moments against measurements.", "An element's sites are numbered as they come in the structure.", "The remaining notes are on the crystal's structure and ground state.", "In our tests on oxides, the gap in r²SCAN with a U missed measured ones by 0.5 eV on average, and was about as often too wide as too narrow.", "r²SCAN+U can choose the wrong magnetic order, or give one to a crystal that really has none."], "caution": "Some of these results are doubtful; see the notes after them.", "values": {"anisotropy_constant_MJ_per_m3": 0.063, "anisotropy_energy_meV_per_magnetic_atom": 0.014, "easy_axis": "[0.83 1 0.25]", "hard_axis": "[−0.54 1 −0.70]", "direction_is_clear_of_the_known_error": false, "spin_magnetisation_T": 0.47, "orbital_moments_μB": {"spins along [0.83 1 0.25]": {"V1": -0.04, "V2": -0.021, "V3": -0.031, "V4": -0.017, "V5": -0.019}, "spins along [1 −0.51 −0.55]": {"V1": -0.035, "V2": -0.017, "V3": -0.018, "V4": -0.017, "V5": -0.016}}}, "structure": {"cell": {"a": 5.267, "b": 5.523, "c": 7.22, "alpha": 78.64, "beta": 69.79, "gamma": 62.59}, "sites": [["Mg", "1a", 0, 0, 0], ["V", "1a", 0.1408, 0.5162, 0.8215], ["V", "1a", 0.4001, 0.0612, 0.2261], ["V", "1a", 0.5473, 0.557, 0.0556], ["V", "1a", 0.7141, 0.5426, 0.6037], ["V", "1a", 0.832, 0.0342, 0.4527], ["O", "1a", 0.0336, 0.2451, 0.4356], ["O", "1a", 0.2005, 0.8476, 0.2256], ["O", "1a", 0.3011, 0.2998, 0.0416], ["O", "1a", 0.3668, 0.7194, 0.8391], ["O", "1a", 0.5135, 0.3274, 0.625], ["O", "1a", 0.6008, 0.816, 0.4351], ["O", "1a", 0.6705, 0.2284, 0.2254], ["O", "1a", 0.7626, 0.771, 0.0335], ["O", "1a", 0.9016, 0.3361, 0.8277], ["O", "1a", 0.9427, 0.7607, 0.6206]], "relaxed_in": "r²SCAN+U (U = 1 eV on V)", "starting_structure": "a calculated one from the Materials Project"}, "ground_state": {"method": "r²SCAN+U", "program": "dft", "energy_above_hull_meV_per_atom": 68, "magnetic_order": "ferromagnetic"}, "notes_on_the_results": {"notes": ["These values may be far off, even in sign, since it is an insulator whose V has 2 of one spin's d orbitals, and none of the other's, over 80% full.", "Spin–orbit coupling is added to the collinear state by second variation. In r²SCAN the spin moments within atomic spheres are V1 1.33, V2 0.88, V3 1.40, V4 0.88, V5 0.90, O3 −0.10, O5 −0.04, O6 −0.08, O10 −0.08 μB. This calculation leaves out the U, so its moments and gap differ from the ground state's. Without spin–orbit coupling, and on a rough k-mesh, the gap is about 0.4 eV.", "The easiest direction comes out as [0.83 1 0.25]. Spins along [1 −0.51 −0.55] cost 0.0137 meV per magnetic atom more, and along [−0.54 1 −0.70], the hardest, 0.0483. The barrier between the first two is K = 0.063 MJ/m³, to within about 0.003 from the k-points and their smearing. K is less than semilocal functionals usually miss by in an insulator, so which direction is easier isn't settled.", "In meV per magnetic atom, the energy along [1 −0.51 −0.55] less that along [0.83 1 0.25] is made of +0.0131 from spin–orbit coupling in second variation and +0.0005 from the dipolar fields of every atom's moment, an anion's too (without a sample's shape). Half the change in each element's spin–orbit energy is Mg +0.0000, V +0.0129, O +0.0002. That splits what two elements cause together equally between them, and would add up to the first part if second order were exact.", "The anisotropy field 2|K|/M would be 0.338 T and the hardness 0.60, but no field, magnetic hardness or energy product is given as a value, since K's sign isn't settled.", "The DFT code's own check of how the spins respond is poor here, so second variation may be far off a self-consistent result."]}, "run_times": {"this_property": ["r²SCAN single point with force-theorem magnetic anisotropy, 2 runs (16 atoms, 100 k-points, spin-polarised): 69 s and 4.2 min (800-point k-mesh for the non-self-consistent bands) on 16 vCPUs (AMD EPYC).", "pymatgen, Ewald sums of magnetic dipoles: 1 s on 4 vCPUs (Intel Xeon).", "Together these used 86 vCPU-minutes."]}}